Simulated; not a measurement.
{"formula": "Rb2PuCl5", "space_group": "Pnma", "property": "orbital make-up of the electronic states", "method": {"name": "r²SCAN+U (U = 1 eV on Pu), with Löwdin's projections of the states", "program": "dft", "known_error": "We haven't tested it with a U on an f shell, and without a U another choice of orbitals often changes a share by 10 to 60% of itself, and typically moves a centre by 0.1 eV, or by 0.3 for an early metal's d and 0.7 for a metal's p."}, "notes": ["The DFT code projects the states on free atoms' orbitals, made orthogonal by Löwdin's method, and our own script averages over energy, so counts and shares are approximate.", "A shell's centre is the mean energy of the middle 80% of its filled states, over all its element's atoms, and its marks are the means around their 10% and 90% points. Its count includes its share of the bonds, so a formally empty shell has one too.", "Energies are from the valence-band top, and states are counted down to −12 eV, or −17 for Rb 4p, Pu 6d and Cl 3p. A shell may have gaps between its marks, so its centre is a mean and needn't be a level. Weight in a distant band can pull a mark far out, and the centre too.", "The U lowers the filled states of the shell that it acts on and raises the empty ones, so these figures depend on its size.", "In reality the 5f states of Pu are much changed by spin–orbit coupling and by correlation, which are left out, so their figures are only a rough guide.", "The shares of the highest filled and the lowest empty state are means over any states that are degenerate with them. Those within 0.3 eV can differ, since a flatter band nearby can outweigh that state.", "The rest of the states lies in shells that aren't named, such as most elements' outer s, or in no orbital, as between the atoms. Most metals' empty p shells aren't projected on, so their neighbours' counts and shares take in part of that weight.", "The d shell of Pu is wide enough to take in part of the neighbours' states, so its weight in the filled states can be too high.", "These states are calculated without spin–orbit coupling, which would split Rb 4p.", "The remaining notes are on the crystal's structure and ground state.", "With spin–orbit coupling a gap in r²SCAN+U is usually too narrow, so it needn't be nearer the real one than the gap without.", "r²SCAN+U can choose the wrong magnetic order, or give one to a crystal that really has none."], "caution": "The crystal's structure or ground state is in some doubt; see the notes after the results.", "structure": {"cell": {"a": 13.127, "b": 8.994, "c": 8.182}, "sites": [["Rb", "8d", 0.1693, 0.0066, 0.0603], ["Pu", "4c", 0.0029, 0.25, 0.5653], ["Cl", "4c", 0.0102, 0.25, 0.908], ["Cl", "4c", 0.1795, 0.25, 0.3854], ["Cl", "4c", 0.3008, 0.25, 0.8473], ["Cl", "8d", 0.0714, 0.5403, 0.665]], "relaxed_in": "r²SCAN+U (U = 1 eV on Pu)", "starting_structure": "a calculated one from the Materials Project"}, "values": {"filled_shells": {"Rb 4p": {"electrons_per_atom": 6.0, "centre_eV": -9.71, "lower_mark_eV": -9.8, "upper_mark_eV": -9.6}, "Pu 6d": {"electrons_per_atom": 1.8, "centre_eV": null, "lower_mark_eV": null, "upper_mark_eV": -2.4}, "Pu 5f": {"electrons_per_atom": 5.2, "centre_eV": -0.58, "lower_mark_eV": -2.2, "upper_mark_eV": 0.0}, "Cl 3p": {"electrons_per_atom": 5.5, "centre_eV": -2.46, "lower_mark_eV": -3.5, "upper_mark_eV": -1.6}}, "shares_within_0.3_eV_of_the_valence_band_top_percent": {"Pu 5f": 93, "Cl 3p": 6, "the rest": 1}, "shares_within_0.3_eV_of_the_conduction_band_bottom_percent": {"Pu 5f": 93, "Cl 3p": 5, "Pu 6d": 1, "the rest": 1}, "shares_of_the_highest_filled_state_percent": {"Pu 5f": 91, "Cl 3p": 8, "the rest": 1}, "shares_of_the_lowest_empty_state_percent": {"Pu 5f": 95, "Cl 3p": 3, "Pu 6d": 1, "the rest": 1}, "other_spins_edge_below_the_valence_band_top_eV": 1.46, "other_spins_edge_above_the_conduction_band_bottom_eV": 1.64, "top_and_bottom_have_opposite_spins": false}, "ground_state": {"method": "r²SCAN+U", "program": "dft", "energy_above_hull_meV_per_atom": 0, "magnetic_order": "ferromagnetic", "kind_of_order_is_decided_in_this_method": false}, "notes_on_the_results": {"notes": ["Part of Pu 6d lies far down, among the s bands, which pull its lower mark down to −14.7 eV, and can pull its centre too, which comes out at −5.77 eV, so neither is given as a value.", "The highest energy at which Rb 4p holds most of the states is −9.59 eV, and the next band begins 5.45 eV above that.", "The remaining notes are on the crystal's structure and ground state.", "The ground state's moments on plutonium are the spins alone, without the orbital moments that spin–orbit coupling brings. The real moments on plutonium, and their order, may be quite different, or they may vanish.", "The magnetic order is undecided, since the lowest states are too close to rank with confidence.", "The electrons with a U may settle in several states, and this is the lowest that a search found in this cell.", "The ground state's band edges weren't searched for again with spin–orbit coupling, so its gap with that may be too wide."]}, "run_times": {"this_property": ["r²SCAN+U single point with density of states (32 atoms, 3×3×3 k-mesh, 245-point k-mesh for the density of states, spin-polarised): 3.8 min on 16 vCPUs (AMD EPYC)."]}}